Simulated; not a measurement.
{"formula": "Nb2CoRu5B2", "space_group": "P4/mbm", "property": "magnetic ground state among collinear orders", "method": {"name": "r²SCAN", "program": "dft", "known_error": "On metals of V to Ni other than oxides and halides in our tests, it told rightly whether a magnet has a net moment or is an antiferromagnet in 82 of 96, made strong magnets' net moments 14% too large on average, and gave moments to 13 of 22 that have no magnetic order. Its competing phases and elements may have used any of our builds. Put on one zero, their energies agreed within 0.13 meV per atom in nine of ten, but about one magnetic run in fifty ended in another state."}, "notes": ["The moments are spins alone, and a site's is that within a sphere whose radius is about 0.4 of its atom's shortest bond.", "A label such as Ru1 counts that element's sites, in the structure's order.", "The polarisation is averaged over about 0.1 eV.", "Moments that are too large can reverse the polarisation's sign, as they do in iron.", "In our tests r²SCAN made most magnetic metals' net moments too large, a few by over half. A weak moment can be several times too large, and even a large one may not be real."], "caution": "Some of these results are doubtful; see the notes after them.", "values": {"magnetic_order": "ferromagnetic", "kind_of_order_is_decided_in_this_method": true, "net_moment_μB_per_formula_unit": 3.55, "magnetisation_T": 0.33, "site_moments_μB": {"Co": 2.35, "Ru1": 0.04, "Ru2": 0.27}, "spin_polarisation_at_fermi_level_percent": 10, "list_of_orders": [{"order": "parallel spins", "energy_meV_per_magnetic_atom": 0}, {"order": "spins opposed in none of the Co–Co pairs at 2.97 Å and half at 6.52 Å", "energy_meV_per_magnetic_atom": 7.1}, {"order": "spins opposed in none of the Co–Co pairs at 2.97 Å and all at 6.52 Å", "energy_meV_per_magnetic_atom": 27}, {"order": "spins opposed in all of the Co–Co pairs at 2.97 Å and all at 6.52 Å", "energy_meV_per_magnetic_atom": 33}]}, "structure": {"cell": {"a": 9.229, "c": 2.97}, "sites": [["Nb", "4g", 0.1765, 0.6765, 0], ["Co", "2a", 0, 0, 0], ["Ru", "2c", 0, 0.5, 0.5], ["Ru", "8j", 0.0708, 0.214, 0.5], ["B", "4g", 0.375, 0.875, 0]], "relaxed_in": "r²SCAN", "starting_structure": "a calculated one from the Alexandria database"}, "ground_state": {"method": "r²SCAN", "program": "dft", "energy_above_hull_meV_per_atom": 0}, "notes_on_the_results": {"notes": ["By their coarse meshes of k-points, the list's energies can be several meV off.", "This is the lowest state found from eight collinear starts. The list's distances and energies, per Co, are from rougher runs with fewer k-points, on the structure relaxed from parallel spins. With the two compared states relaxed and with the full k-points, the best other state lies 9.5 meV per Co higher. The list leaves out further states, from +44 up."]}}